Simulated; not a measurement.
{"formula": "SrLaTa2O3N3", "space_group": "P1", "property": "second-order optical susceptibility", "method": {"name": "r²SCAN perturbation theory to third order, for the electrons at low frequency with the ions held", "program": "The DFT code, with our own scripts for the figures over directions", "known_error": "In our tests on CdTe, ZnGeP₂, GaAs and ZnO, whose gaps in r²SCAN are under 1.5 eV, the largest entries were 1.2, 1.2, 1.35 and 3.2 times those measured with infrared light (ZnO's by Zu et al., arXiv:2304.14532), and a smaller entry was far rougher."}, "notes": ["The response has local fields but no excitons, and keeps r²SCAN's own gap, which is about 1.4 eV on its k-mesh, though a mesh can miss the band edges.", "d is half of χ⁽²⁾, in Voigt's notation with x, y and z along a, b and c. Symmetry, and Kleinman's at low frequency, gives the entries that aren't listed, and all change sign in the inverted crystal.", "A powder's d is Kurtz and Perry's root mean square over orientations, which ignores phase matching. The largest d is a size, without its sign.", "The values leave out spin–orbit coupling.", "The remaining notes are on the crystal's structure and ground state.", "The gap in r²SCAN is typically 20 to 30% too narrow, by our tests."], "structure": {"cell": {"a": 5.646, "b": 5.652, "c": 8.292, "alpha": 89.95, "beta": 89.92, "gamma": 89.09}, "sites": [["Sr", "1a", 0, 0, 0], ["Sr", "1a", 0.5019, 0.5237, 0.4972], ["La", "1a", 0.505, 0.4974, 0.9989], ["La", "1a", 1.0023, 0.0331, 0.5009], ["Ta", "1a", 0.0063, 0.5191, 0.755], ["Ta", "1a", 0.4925, 0, 0.7563], ["Ta", "1a", 0.505, 0.0224, 0.2557], ["Ta", "1a", 0.9945, 0.5061, 0.2555], ["O", "1a", 0.1999, 0.2154, 0.7583], ["O", "1a", 0.214, 0.2238, 0.2126], ["O", "1a", 0.2932, 0.7127, 0.2142], ["O", "1a", 0.7055, 0.2941, 0.7195], ["O", "1a", 0.786, 0.8013, 0.7069], ["O", "1a", 0.7949, 0.8043, 0.2647], ["N", "1a", 0.0307, 0.4905, 0.4858], ["N", "1a", 0.2871, 0.7149, 0.7561], ["N", "1a", 0.4413, 0.0126, 0.4845], ["N", "1a", 0.53, 0.0046, 0.9855], ["N", "1a", 0.7158, 0.2934, 0.2516], ["N", "1a", 0.9438, 0.5239, 0.985]], "relaxed_in": "r²SCAN", "starting_structure": "a calculated one from the Materials Project"}, "values": {"powder_d_pm_per_V": 32.1, "largest_d_with_pump_and_harmonic_polarised_alike_pm_per_V": 62.4, "light_polarised_for_that_d": "at θ = 20° from z and φ = −143° from x", "d_pm_per_V": {"d33": -56.0, "d32": -14.6, "d31": -13.0, "d13": 9.24, "d11": 6.31, "d14": -5.64, "d23": 5.52, "d22": -3.95, "d12": -3.13, "d16": -1.06}, "refractive_indices_for_light_polarised": {"at θ = 90° from z and φ = 129° from x": 2.466, "at θ = 53° from z and φ = 39° from x": 2.747, "at θ = 37° from z and φ = −141° from x": 2.809}, "miller_ratio_pm_per_V": 0.136}, "ground_state": {"method": "r²SCAN", "program": "dft", "energy_above_hull_meV_per_atom": 44, "magnetic_order": "none"}, "notes_on_the_results": {"notes": ["Miller's ratio is the powder's d over the cube of the mean linear susceptibility. The run bounds its own numerical error at 0.18 pm/V in an entry of d."]}, "run_times": {"this_property": ["r²SCAN DFPT Raman tensors and χ⁽²⁾ with their ground state (20 atoms, 48 k-points, 144-point k-mesh for the density and further k-points of its own for the field's response): 5.3 min on 16 vCPUs (AMD EPYC)."]}}